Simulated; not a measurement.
{"formula": "Cs2Rb2ZnP2", "space_group": "R-3m", "property": "Bader charges", "method": {"name": "r²SCAN+rVV10, with Bader's analysis of the density", "program": "our DFT code", "known_error": "In our tests on over 100 crystals, our DFT code's and VASP's mean charges of an element differed by 0.01 e in the median, and by about 0.3 e at most, in perchlorates, where our DFT code's match a calculation with all the electrons."}, "notes": ["A Bader charge is not an oxidation state: in a salt it's usually smaller, and in an alloy it also counts how the atoms share the space.", "Our own script averages the atoms' charges, and gives any maximum of the density on a bond between two like atoms of a non-metal or metalloid to those atoms."], "caution": "The crystal's structure or ground state is in some doubt; see the notes after the results.", "structure": {"cell": {"a": 5.901, "c": 27.734}, "sites": [["Cs", "6c", 0, 0, 0.2074], ["Rb", "6c", 0, 0, 0.3771], ["Zn", "3a", 0, 0, 0], ["P", "6c", 0, 0, 0.079]], "relaxed_in": "r²SCAN+rVV10", "starting_structure": "a calculated one, made by putting other elements into a structure from the Materials Project or the Crystallography Open Database and relaxing it with the learned potential PET-OMat"}, "values": {"mean_charges_e": {"Cs": 0.7, "Rb": 0.74, "Zn": 0.09, "P": -1.48}, "mean_basin_volumes_Å3": {"Cs": 42.5, "Rb": 32.6, "Zn": 26.1, "P": 46.4}}, "ground_state": {"method": "r²SCAN+rVV10", "program": "our DFT code", "energy_above_hull_meV_per_atom": 2, "magnetic_order": "none"}, "notes_on_the_results": {"notes": ["The basins leave out 3% of the cell, where the density is under 0.001 electrons per bohr³.", "The remaining notes are on the crystal's structure and ground state.", "At its size, the gap in r²SCAN+rVV10 is typically 20 to 40% too narrow, by our tests, and can be under half the real one."]}, "run_times": {"this_property": ["Our DFT code, r²SCAN+rVV10 single point with Bader charges (7 atoms, 196 k-points): 34 s on 4 vCPUs (Intel Xeon)."]}}